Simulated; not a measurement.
{"formula": "Sc4AlC2Bi", "space_group": "P-6m2", "property": "relaxed structure and formation energy", "method": {"name": "r²SCAN", "program": "dft", "known_error": "On alloys and other crystals with few anions or none in our tests, it missed measured formation enthalpies by 0.05 eV per atom and volumes by 1.5% on average. Its competing phases and elements may have used any of our builds. Put on one zero, their energies agreed within 0.13 meV per atom in nine of ten, but about one magnetic run in fifty ended in another state."}, "notes": ["A learned potential took the relaxation's first steps, and DFT finished it. No distortion of lower symmetry was looked for, except any that an order of spins or orbitals brings, so the crystal may be unstable against one.", "The values with spin–orbit coupling rest on a further run, with no atom moved. All the others leave it out.", "The hull is built from a list of measured and predicted phases of these elements, in the same method. Most of those were relaxed by a learned potential and then loosely by DFT, which in a few left the potential's cell as it was.", "In our tests the cohesive energies of 22 transition metals missed by 0.4 eV per atom on average, and a compound carries its elements' errors in proportion.", "Without spin–orbit coupling, which lowers free atoms of Tl, Pb, Bi and Po, the cohesive energy is too high.", "The states at the Fermi level are averaged over about 0.1 eV.", "A label such as Sc1 counts that element's sites, in the structure's order.", "Our list of phases has no other structure of this formula, so none was compared."], "values": {"formation_energy_eV_per_atom": -0.651, "energy_above_hull_meV_per_atom": 78, "cohesive_energy_eV_per_atom": 5.3, "band_gap_eV": 0.0, "states_at_fermi_level_per_eV_per_atom": 0.33, "unenhanced_sommerfeld_coefficient_mJ_per_K2_per_mol_of_atoms": 0.77, "density_g_per_cm3": 5.0, "volume_Å3_per_atom": 18.26, "magnetic_order": "none", "formation_energy_with_spin_orbit_eV_per_atom": -0.642, "band_gap_with_spin_orbit_eV": 0.0, "states_at_fermi_level_with_spin_orbit_per_eV_per_atom": 0.34, "dimensions_of_bonding": 3, "is_polar": false, "nearest_neighbours_Å": {"Sc–C": 2.26, "Sc–Al": 3.11, "Sc–Bi": 3.2}, "neighbours": {"Sc1": "3 C at 2.26 Å, 9 Sc (3 at 3.11 and 6 at 3.38 Å) and 3 Bi at 3.20 Å", "Sc2": "3 C at 2.34 Å, 3 Al at 3.11 Å and 9 Sc (3 at 3.11 and 6 at 3.38 Å)", "Al": "6 Sc at 3.11 Å", "C": "6 Sc (3 at 2.26 and 3 at 2.34 Å) [CSc₆ octahedron, angles 85 to 97°]", "Bi": "6 Sc at 3.20 Å and 6 Bi at 3.38 Å [anticuboctahedron]"}, "shortest_distances_of_other_pairs_Å": {"Al–Al": 3.38}, "lowest_mixture_of_other_formulas": [{"formula": "Sc5Al3C4", "space_group": "P4/mbm", "share_of_atoms": 0.469, "formation_energy_eV_per_atom": -0.649, "structure_is_by_analogy": true}, {"formula": "Sc4CBi2", "space_group": "I4/mmm", "share_of_atoms": 0.438, "formation_energy_eV_per_atom": -0.828, "structure_is_from": "OQMD"}, {"formula": "Sc4C3", "space_group": "I-43d", "share_of_atoms": 0.055, "formation_energy_eV_per_atom": -0.641, "structure_is_from": "the Materials Project"}, {"formula": "Sc3AlC", "space_group": "Pm-3m", "share_of_atoms": 0.039, "formation_energy_eV_per_atom": -0.695, "structure_is_from": "the Materials Project"}], "energy_above_that_mixture_meV_per_atom": 78}, "structure": {"cell": {"a": 3.382, "c": 14.751}, "sites": [["Sc", "2g", 0, 0, 0.3279], ["Sc", "2h", "1/3", "2/3", 0.1638], ["Al", "1a", 0, 0, 0], ["C", "2i", "2/3", "1/3", 0.2511], ["Bi", "1d", "1/3", "2/3", 0.5]], "relaxed_in": "r²SCAN", "before_relaxation": {"source": "a calculated one from the Open Quantum Materials Database", "space_group": "P-6m2", "cell": {"a": 3.383, "c": 14.844}, "sites": [["Sc", "2g", 0, 0, 0.3273], ["Sc", "2h", "1/3", "2/3", 0.1641], ["Al", "1a", 0, 0, 0], ["C", "2i", "2/3", "1/3", 0.2507], ["Bi", "1d", "1/3", "2/3", 0.5]]}}, "notes_on_the_results": {"notes": ["Through its 3 C, each Sc shares edges with 3 Sc, and corners with 9 Sc (Sc–C–Sc 93 to 177°). That count leaves out Al and Bi.", "The formation energy is relative to hcp Sc (ferromagnetic in r²SCAN, unlike the real metal; the moments lower that metal by about 40 meV per Sc atom), fcc Al, graphite and rhombohedral Bi.", "No lower state came from starting with parallel or opposed spins."]}, "run_times": {"relaxation_and_ground_state": ["The learned potential PET-MAD, first guess at the structure, which DFT may not use (8 atoms): 12 s on 4 vCPUs (AMD EPYC).", "r²SCAN single point, 10 runs (8 atoms): from 5 s (363 k-points, light settings) to 36 s (363 k-points, spin-polarised, light settings) on 4 vCPUs, summing to 2.2 min.", "r²SCAN single point, 3 runs (16 atoms, spin-polarised, light settings): from 9 s (162 k-points) to 51 s (288 k-points) on 16 vCPUs, summing to 71 s.", "r²SCAN relaxation (8 atoms, 363 k-points, 5 steps): 24 s on 4 vCPUs (Intel Xeon).", "r²SCAN relaxation (8 atoms, 900 k-points, 5 steps): 21 s on 16 vCPUs (Intel Xeon).", "r²SCAN single point with band energies (8 atoms, 432 k-points, bands at 144 k-points): 33 s on 4 vCPUs (Intel Xeon).", "r²SCAN single point with density of states (8 atoms, 162 k-points, 1,296-point k-mesh for the density of states): 11 s on 4 vCPUs (AMD EPYC).", "r²SCAN+SOC single point with density of states (8 atoms, 162 k-points, 1,296-point k-mesh for the density of states): 11 s on 16 vCPUs (AMD EPYC).", "Together these used 42 vCPU-minutes."]}}